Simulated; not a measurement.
{"formula": "Ca2N", "space_group": "R-3m", "property": "relaxed structure and ground state", "method": {"name": "vdW-DF3-opt2", "program": "VASP 6.6.1", "in_general": "The crystal is relaxed with density functional theory in VASP, a plane-wave PAW code, using vdW-DF3-opt2, a nonlocal van der Waals functional, with spin. DFT starts from a learned potential's guess (PET-MAD or PET-OMat) where that lies near the starting structure, and from the starting structure too where the guess goes far. A few collinear magnetic orders are tried wherever a moment survives, and the relaxation keeps the starting symmetry unless such an order lowers it. All this is at 0 K, for perfectly ordered crystals, without zero-point energy, spin–orbit coupling or a Hubbard U. VASP gives the energies, forces and stresses, and our own optimiser moves the atoms and the cell, with the stress corrected for the finite cutoff."}, "structure": {"cell": {"a": 3.565, "c": 18.939}, "sites": [["Ca", "6c", 0, 0, 0.2674], ["N", "3a", 0, 0, 0]], "relaxed_in": "vdW-DF3-opt2", "starting_structure": "a measured one from the Crystallography Open Database", "before_relaxation": {"space_group": "R-3m", "cell": {"a": 3.627, "c": 18.972}, "sites": [["Ca", "6c", 0, 0, 0.2663], ["N", "3a", 0, 0, 0]]}}, "values": {"volume_Å3_per_atom": 23.16, "density_g_per_cm3": 2.25, "formation_energy_eV_per_atom": -0.921, "band_gap_eV": 0.0, "magnetic_order": "none"}, "measured": ["Measured at 298 K: a = 3.627 Å and c = 18.972 Å (Baker et al., Acta Crystallographica E, 2001; COD 2200084). The relaxed volume is 3.6% smaller. In the measured cell, the relaxed fractional coordinates put every atom within 0.03 Å of its measured place."], "notes_on_the_results": {"notes": ["Relaxed Ca₂N: space group R-3m, 3 atoms in the primitive cell, 23.16 Å³ per atom, 2.25 g/cm³", "Neighbours: Ca has 3 N at 2.41 Å [CaN₃, with angles of 96°]. N has 6 Ca at 2.41 Å [NCa₆ octahedron, angles 84 to 96°]. The shortest Ca–Ca distance is 3.24 Å.", "The strongest bonds, judged by their lengths, form layers, and the shortest contact between those is Ca–Ca at 4.34 Å.", "Formation energy: −0.921 eV per atom, from fcc Ca (space group Fm-3m) and N₂ molecules.", "Magnetism: no moments survive from a start with parallel spins. The first, coarse run had moments, which died in the relaxation.", "Band gap (vdW-DF3-opt2): none, so it is a metal. The density of states at the Fermi level, averaged over about 0.1 eV, is 0.31 per eV per atom."]}, "run_times": {"this_calculation": ["VASP, vdW-DF3-opt2 single point (3 atoms, 64 k-points, spin-polarised, light settings): 20 s on 16 vCPUs (Intel Xeon).", "The learned potential PET-OMat, finite-difference Hessian to precondition DFT's relaxation, 2 runs (3 atoms): 7 to 10 s each on 4 vCPUs.", "VASP, vdW-DF3-opt2 relaxation, 2 runs (3 atoms): 2.0 min (256 k-points, spin-polarised, 5 steps) and 2.3 min (1,728 k-points, 3 steps) on 16 vCPUs.", "VASP, vdW-DF3-opt2 single point with band energies (3 atoms, 784 k-points, bands at 180 k-points): 62 s on 16 vCPUs (Intel Xeon).", "Together these used 92 vCPU-minutes."]}}